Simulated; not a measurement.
{"reaction": "Zn(NH2)2 → Zn(NH2) + NH2", "what": "Loss of NH2 from diamidozinc as a radical, in the gas", "ligands": {"NH2": "amido"}, "about": "Each species is calculated as one uncharged molecule in vacuum, in its lowest form found, whatever its form in a real solid, liquid or vapour. Molecules are chosen to fill series, and some have never been made.", "series": ["Loss of NH2 from M(NH2)2 as a radical, in the gas", "Loss of X from Zn(NH2)X as a radical, in the gas", "Loss of X from ZnX2 as a radical, in the gas", "Loss of NH2 from Zn(NH2)Z as a radical, in the gas"], "method": {"program": "The DFT code, in Gaussian basis sets, with all electrons and scalar relativity (X2C).", "structures": "Shapes, conformers and spins were searched with the learned potential OrbMol-v2. The lowest few of each spin were then relaxed in PBE0-D3(BJ), which also gave the harmonic vibrations. That used x2c-TZVPPall on C and H, and the energies' basis on other atoms.", "energies": "Single points on those structures, each with a search for lower electronic states, in x2c-TZVPPall (quadruple zeta from K on) with added diffuse functions, and with no counterpoise correction. Open shells are unrestricted, and so is a singlet where that lowers it. Each species has the spin that is lowest in ωB97M-V, which is the main method. ωB97M(2) is a double hybrid.", "CCSD(T)": "On restricted Hartree–Fock orbitals, in x2c-TZVPPall, plus MP2's change on going to x2c-QZVPPall with added diffuse functions. Hf to Hg instead have cc-pwCVTZ-PP and cc-pwCVQZ-PP, with core potentials. The valence is correlated, with any shells just under it, and the rest is frozen. It isn't extrapolated to a complete basis.", "thermal_terms": "An ideal gas at 1 bar, of rigid rotors with PBE0-D3(BJ)'s unscaled harmonic vibrations. The entropy of modes under about 100 cm⁻¹ is damped by Grimme's formula. Only one conformer counts, so entropies and free energies of floppy molecules are rough. All the methods share these terms, and the spin–orbit shift.", "charges_and_bond_orders": "Intrinsic charges and spin populations come from the DFT code's own form of intrinsic atomic orbitals, and bond orders are Wiberg–Mayer indices in similar orbitals.", "spin_orbit_coupling": "Only degenerate radicals' first-order lowering is counted, from their PBE0 orbitals, or for a free atom from the DFT code's built-in PBE atom."}, "check_against_measurements": "This reaction counts as unchecked, as the check had too few cases like it. On 36 measured main-group bond enthalpies (nearly all to H, halogens or alkyls, and none of them to Ga or In), ωB97M-V is off by a mean of 10 kJ/mol (3.1%), and passes the marks that were set beforehand.", "check_of_the_search": "Of 139 random reactions that were searched again, with 2.5 times the effort and other random starts, 0 of 263 species and 2 of 32 saddles came out over 4 kJ/mol lower. The largest fall in a barrier was 41 kJ/mol (13%). The reaction enthalpies moved by a mean of 0.1 kJ/mol (0.04%). That leaves out 1 whose repeat hadn't ended.", "products_less_reactants": {"enthalpy_at_298_K_kJ_per_mol": {"ωB97M-V": 358.1, "PBE0-D3(BJ)": 342.8, "r²SCAN-D4": 338.0, "ωB97M(2)": 363.2, "CCSD(T)": 367.4}, "agreement": "The 5 values agree on its sign. They span 29 kJ/mol, or 8% of ωB97M-V's.", "its_parts_kJ_per_mol": {"ωB97M-V electronic energy": 372.2, "spin–orbit shift": 0.0, "PBE0-D3(BJ) zero-point energy": -18.0, "heating to 298 K": 3.8}, "PBE0-D3(BJ)_entropy_at_298_K_J_per_mol_K": 153, "ωB97M-V_Gibbs_energy_at_1_bar_kJ_per_mol": {"298 K": 313, "500 K": 282, "700 K": 252}, "D3(BJ)_dispersion's_part_of_PBE0's_value_kJ_per_mol": 3.0}, "the_broken_bond_in_PBE0-D3(BJ)": {"ligand": "NH2", "distances_Å": {"Zn–N": 1.799}, "bond_order": 0.57, "relaxed_force_constant_N_per_m": 307, "ligand's_intrinsic_charge_e": -0.67, "ligand's_Bader_charge_e": -0.53, "electronic_energy_to_part_the_unrelaxed_fragments_kJ_per_mol": 363, "their_relaxation_afterwards_kJ_per_mol": {"the rest": -5, "the ligand": -2}}, "ceilings_on_the_rate": {"method": "A rough ceiling, as no path was searched: the equilibrium constant, times the rate at which the two products would rejoin if every collision of hard spheres 5 Å across did so, and at most kT/h. A barrier to rejoining, a change of spin or the need to line up makes the real rate lower, perhaps by powers of ten. It's the forward rate alone, in the high-pressure limit, so a small molecule at a reactor's pressure can be far slower, and a surface far faster. The rates aren't checked against measurements, and an error of 10 kJ/mol changes one 8-fold at 300 °C. The methods share their entropies, whose error can be tenfold too, and isn't in the spread.", "200 °C": {"log10_of_the_rate_per_s": {"ωB97M-V": -21.5, "PBE0-D3(BJ)": -19.9, "r²SCAN-D4": -19.3, "ωB97M(2)": -22.1, "CCSD(T)": -22.6}, "spread_across_methods_in_powers_of_ten": 3.2, "in_ωB97M-V": {"set_by": "the products' parting", "ΔH_kJ_per_mol": 357, "log10_of_the_prefactor_of_exp(−ΔH/RT)_per_s": 17.9}}, "300 °C": {"log10_of_the_rate_per_s": {"ωB97M-V": -14.7, "PBE0-D3(BJ)": -13.3, "r²SCAN-D4": -12.9, "ωB97M(2)": -15.2, "CCSD(T)": -15.6}, "spread_across_methods_in_powers_of_ten": 2.7, "in_ωB97M-V": {"set_by": "the products' parting", "ΔH_kJ_per_mol": 356, "log10_of_the_prefactor_of_exp(−ΔH/RT)_per_s": 17.7}}, "400 °C": {"log10_of_the_rate_per_s": {"ωB97M-V": -9.9, "PBE0-D3(BJ)": -8.7, "r²SCAN-D4": -8.4, "ωB97M(2)": -10.3, "CCSD(T)": -10.6}, "spread_across_methods_in_powers_of_ten": 2.3, "in_ωB97M-V": {"set_by": "the products' parting", "ΔH_kJ_per_mol": 355, "log10_of_the_prefactor_of_exp(−ΔH/RT)_per_s": 17.6}}}, "species": [{"species": "Zn(NH2)2", "name": "diamidozinc", "formula": "H4N2Zn", "spin": "singlet", "starts_relaxed": {"by the learned potential": 32, "by DFT, until clearly higher": 3}, "in_PBE0-D3(BJ)": {"bonds_to_the_centre": [{"ligand": "NH2", "count": 2, "distances_Å": {"Zn–N": 1.798}, "bond_order": 0.57, "relaxed_force_constant_N_per_m": 307, "ligand's_intrinsic_charge_e": -0.67}], "angles_degrees": {"N–Zn–N": [174]}, "centre's_charge_e": {"intrinsic": 1.34, "Bader": 1.06}, "dipole_moment_D": 1.2, "highest_filled_level_eV": -6.87, "orbital_gap_eV": 6.18, "zero_point_energy_kJ_per_mol": 130.8, "entropy_at_298_K_J_per_mol_K": 301, "strongest_harmonic_infrared_bands_[cm⁻¹,km/mol]": [[404, 252], [749, 83], [761, 43], [1562, 24], [3670, 29]], "atoms_Å": "Zn 0.000 0.000 0.000; N 0.708 0.151 -1.646; H 0.973 -0.696 -2.126; H 0.241 0.754 -2.307; N -0.658 0.024 1.674; H -1.363 -0.657 1.914; H -0.001 0.082 2.438"}}, {"species": "Zn(NH2)", "name": "amidozinc", "formula": "H2NZn", "spin": "doublet", "⟨S²⟩_in_ωB97M-V": 0.756, "starts_relaxed": {"by the learned potential": 16, "by DFT, until clearly higher": 3}, "in_PBE0-D3(BJ)": {"bonds_to_the_centre": [{"ligand": "NH2", "count": 1, "distances_Å": {"Zn–N": 1.881}, "bond_order": 0.61, "relaxed_force_constant_N_per_m": 188, "ligand's_intrinsic_charge_e": -0.69}], "centre's_charge_e": {"intrinsic": 0.69, "Bader": 0.48}, "centre's_intrinsic_spin_population": 0.68, "dipole_moment_D": 1.08, "highest_filled_level_eV": -5.71, "orbital_gap_eV": 3.07, "zero_point_energy_kJ_per_mol": 62.3, "entropy_at_298_K_J_per_mol_K": 259, "strongest_harmonic_infrared_bands_[cm⁻¹,km/mol]": [[495, 58], [606, 28], [1532, 21], [3492, 6], [3589, 6]], "atoms_Å": "Zn 0.000 0.000 0.000; N -0.374 -0.900 1.609; H -0.324 -1.907 1.485; H 0.312 -0.673 2.324"}}, {"species": "NH2", "name": "aminyl radical", "formula": "H2N", "smiles": "[NH2]", "spin": "doublet", "⟨S²⟩_in_ωB97M-V": 0.753}], "run_times": ["search over shapes, conformers and spins, with the learned potential OrbMol-v2, 3 runs (3 to 7 atoms): 13 to 35 s each on 4 vCPUs (AMD EPYC, Intel Xeon).", "PBE0-D3(BJ) relaxations and vibrations, in the DFT code, 3 runs (3 to 7 atoms): 11 to 162 s each on 4 vCPUs (AMD EPYC).", "single points in four functionals, with PBE0's charges and bond orders, in the DFT code, 3 runs (3 to 7 atoms): 13 to 59 s each on 4 vCPUs (AMD EPYC).", "CCSD(T) in a triple-zeta basis, and MP2 in a quadruple-zeta one, in the DFT code (7 atoms): 22 s on 8 vCPUs (AMD EPYC).", "CCSD(T) in a triple-zeta basis, and MP2 in a quadruple-zeta one, in the DFT code, 2 runs (3 to 4 atoms): 6 to 28 s each on 4 vCPUs (AMD EPYC).", "PBE0-D3(BJ) single points of the two unrelaxed fragments, in the DFT code (4 atoms): 6 s on 4 vCPUs (AMD EPYC)."]}